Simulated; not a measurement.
{"formula": "CuInNpSe3", "space_group": "Cmcm", "property": "band gap", "method": {"name": "HSE06, without phonons or spin–orbit coupling", "program": "dft", "known_error": "We have no test on such magnets, and in our tests on four magnetic dioxides of actinides HSE06 missed the measured gap by 0.3 eV on average."}, "notes": ["Whether the gap is direct is judged in the zone of the magnetic cell, which is twice as large as the crystal's primitive cell and folds its bands.", "Spin–orbit coupling, which is left out, splits a partly filled f shell, and may change this gap markedly.", "The remaining notes are on the crystal's structure and ground state.", "A partly filled 5f shell has several states in r²SCAN, and a calculation can end in one that is up to 0.1 eV per atom above the lowest, with another gap and another ranking of the magnetic orders.", "The ground state's moments on neptunium are the spins alone, without the orbital moments that spin–orbit coupling brings. The real moments on neptunium, and their order, may be quite different, or they may vanish.", "r²SCAN puts the filled 5f levels of neptunium too high and the empty ones too low, so the real gap may be much wider than r²SCAN's.", "r²SCAN+rVV10 can choose the wrong magnetic order, or give one to a crystal that really has none."], "caution": "The crystal's structure or ground state is in some doubt; see the notes after the results.", "values": {"band_gap_eV": 0.88, "gap_type": "indirect", "least_direct_gap_eV": 1.07, "band_gap_with_spin_orbit_eV": null}, "structure": {"cell": {"a": 4.051, "b": 14.107, "c": 10.592}, "sites": [["Cu", "4c", 0, 0.4656, 0.25], ["In", "4c", 0, 0.7498, 0.25], ["Np", "4a", 0, 0, 0], ["Se", "4c", 0, 0.068, 0.25], ["Se", "8f", 0, 0.3674, 0.0626]], "relaxed_in": "r²SCAN+rVV10", "starting_structure": "a calculated one from the Alexandria database"}, "ground_state": {"method": "r²SCAN+rVV10", "program": "dft", "energy_above_hull_meV_per_atom": 84, "band_gap_eV": 0.4, "band_gap_with_spin_orbit_eV": 0.39, "magnetic_order": "antiferromagnetic"}, "notes_on_the_results": {"notes": ["HSE06 with spin–orbit coupling isn't set up here for magnets. The change that the coupling makes in r²SCAN+rVV10 would leave a gap of 0.87 eV, but what it does to this partly filled shell there needn't hold in HSE06.", "The remaining notes are on the crystal's structure and ground state.", "The ground state's band edges weren't searched for again with spin–orbit coupling, so its gap with that may be too wide."]}, "run_times": {"this_property": ["HSE06 single point with band energies, 2 runs (24 atoms, 12 k-points, bands at 6 k-points, spin-polarised): 17 to 85 min each on 32 vCPUs (Intel Xeon).", "PBEsol+U single point, 2 runs (24 atoms, 4 k-points, spin-polarised): 2.0 to 4.0 min each on 4 vCPUs (Intel Xeon).", "PBEsol+U search for the lowest filling of the orbitals (24 atoms, 4 k-points, spin-polarised, light settings): 16 min on 4 vCPUs (Intel Xeon).", "Together these used 56 vCPU-hours."]}}